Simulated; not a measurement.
{"formula": "CdSO4·H2O", "space_group": "P2_1/c", "property": "lattice thermal conductivity", "of": {"temperature_K": 300}, "method": {"name": "the phonons' Boltzmann equation with three-phonon, four-phonon and isotope scattering, and wave-like tunnelling between branches, on forces from r²SCAN", "program": "The DFT code, and phono3py 4.13, with our own scripts for the force constants, the four-phonon rates and the isotopes' scattering", "known_error": "In our test of r²SCAN near 300 K on 44 crystals that are bonded in three dimensions, it lay typically 13% above single crystals' measured values and 50% above polycrystals', and one in ten was off by a factor of 2. None of those was a metal or a magnet, or held hydrogen. Our first tests had four-phonon rates from the quartic constants alone. With this record's method, on r²SCAN's or r²SCAN+rVV10's forces from the DFT code, 68 crystals' conductivities near 300 K lay a median of 12% above their measured values, and missed them by a factor of 1.3 on average. Most of those have no molecular ion."}, "notes": ["The crystal is taken as perfectly ordered, and any mixing of its elements on one kind of site, as in a solid solution, would usually lower the conductivity, and greatly if their masses differ widely.", "The conductivity is a mean over directions, for the perfect lattice as it is at 0 K, whether or not that survives to this temperature.", "The force constants were fitted to the forces in 70 randomly displaced supercells, with Born charges found by perturbation theory with r²SCAN.", "The strongest bonds set the cubic forces' share, which says little of a loosely held atom.", "The carriers' medians are weighted by the heat that each mode carries, and that of the free path needn't be the product of the other two. These medians follow whichever modes still carry the heat, so more scattering can raise them.", "Branches are counted from the lowest at each wavevector.", "The phonons' mesh has 125 wavevectors, and a listed mode's share of the heat is that of all its equivalent wavevectors together. The modes nearest Γ also stand for the longer waves that the mesh misses, so their shares, and those of the lowest frequencies, depend on the mesh.", "Tunnelling between branches is in the conductivity, and is left out of the shares of the heat and of the medians.", "Hydrogen's zero-point motion is large, and its effect on the force constants is left out. In our test, r²SCAN gave LiH 1.5 times its measured conductivity, and NaH 3 times a pressed pellet's.", "Wavevectors q are in the reciprocal axes of the conventional cell.", "The remaining notes are on the crystal's structure and ground state.", "The gap in r²SCAN is typically 20 to 30% too narrow, by our tests."], "structure": {"cell": {"a": 7.646, "b": 7.438, "c": 8.168, "beta": 122.5}, "sites": [["Cd", "4e", 0.2162, 0.2389, 0.4547], ["H", "4e", 0.2071, 0.5199, 0.6908], ["H", "4e", 0.4267, 0.0696, 0.3003], ["S", "4e", 0.2562, 0.6185, 0.2425], ["O", "4e", 0.1135, 0.7356, 0.6148], ["O", "4e", 0.1328, -0.0001, 0.7885], ["O", "4e", 0.2771, 0.098, 0.235], ["O", "4e", 0.3302, 0.5142, 0.1349], ["O", "4e", 0.4351, 0.6979, 0.4161]], "relaxed_in": "r²SCAN", "starting_structure": "a calculated one from the Materials Project"}, "values": {"conductivity_W_per_m_K": 1.6, "conductivity_by_axis_W_per_m_K": {"a": 2.0, "b": 1.6, "c": 1.3}, "principal_conductivities_W_per_m_K": [1.1, 1.6, 2.0], "isotopically_pure_conductivity_W_per_m_K": 1.6, "conductivity_in_100_nm_grains_W_per_m_K": 1.3, "conductivity_by_axis_within_one_100_nm_grain_W_per_m_K": {"a": 1.5, "b": 1.4, "c": 1.1}, "frequency_below_which_heat_is_carried_in_100_nm_grains_cm-1": {"50%": 41, "90%": 117}, "percent_of_heat_by_the_lowest_three_branches_in_100_nm_grains": 67, "lattice_thermal_diffusivity_mm2_per_s": 0.71, "isochoric_heat_capacity_MJ_per_m3_K": 2.21, "heat_carriers": {"median_free_path_nm": 18, "median_speed_km_per_s": 1.9, "median_lifetime_ps": 8.2, "percent_of_heat_capacity_that_carries_half_the_heat": 0.59}, "frequency_below_which_heat_is_carried_cm-1": {"50%": 39, "90%": 92}, "percent_of_heat_by_frequency_cm-1": {"0 to 40": 52, "40 to 60": 25, "60 to 80": 10, "80 to 100": 5, "100 to 120": 1, "120 to 140": 1, "140 to 160": 1, "160 to 180": 1, "over 180": 4}, "percent_of_heat_by_branch": {"1": 27, "2": 31, "3": 16, "4": 4, "5": 2, "6": 2, "7 to 108": 18}, "modes_that_carry_the_most_heat": [{"branch": 3, "at": "q = (1/5, 0, −1/5)", "equivalent_wavevectors": 2, "frequency_cm-1": 41, "speed_km_per_s": 4.3, "lifetime_ps": 14, "percent_of_heat": 6.3}, {"branch": 2, "at": "q = (0, 1/5, 1/5)", "equivalent_wavevectors": 4, "frequency_cm-1": 33, "speed_km_per_s": 3.2, "lifetime_ps": 12, "percent_of_heat": 5.1}, {"branch": 2, "at": "q = (0, 0, 1/5)", "equivalent_wavevectors": 2, "frequency_cm-1": 24, "speed_km_per_s": 3.0, "lifetime_ps": 20, "percent_of_heat": 4.3}, {"branch": 3, "at": "q = (0, 1/5, 0)", "equivalent_wavevectors": 2, "frequency_cm-1": 39, "speed_km_per_s": 3.6, "lifetime_ps": 10, "percent_of_heat": 3.1}, {"branch": 2, "at": "q = (1/5, 0, −1/5)", "equivalent_wavevectors": 2, "frequency_cm-1": 26, "speed_km_per_s": 2.6, "lifetime_ps": 20, "percent_of_heat": 3.1}, {"branch": 2, "at": "q = (1/5, 1/5, −1/5)", "equivalent_wavevectors": 4, "frequency_cm-1": 34, "speed_km_per_s": 3.0, "lifetime_ps": 8.2, "percent_of_heat": 3.0}, {"branch": 2, "at": "q = (0, 1/5, 0)", "equivalent_wavevectors": 2, "frequency_cm-1": 24, "speed_km_per_s": 2.5, "lifetime_ps": 20, "percent_of_heat": 2.9}, {"branch": 1, "at": "q = (1/5, 0, −1/5)", "equivalent_wavevectors": 2, "frequency_cm-1": 26, "speed_km_per_s": 2.7, "lifetime_ps": 16, "percent_of_heat": 2.8}], "heat_capacity_weighted_anharmonic_linewidth_percent_of_frequency": 3.6, "cubic_forces_at_classical_thermal_displacements_percent_of_harmonic": 15, "four_phonon_percent_of_heat_carrying_phonons_scattering": 10, "tunnelling_percent_of_conductivity": 19}, "ground_state": {"method": "r²SCAN", "program": "dft", "energy_above_hull_meV_per_atom": 0, "magnetic_order": "none"}, "notes_on_the_results": {"notes": ["The isotopes' scattering is by Tamura's formula, with each atom's density of modes from our own sum over 9,259 wavevectors, in place of phono3py's widths.", "The four-phonon rates are our own sum of the golden rule. Beside the quartic constants, their amplitude has the cubic ones in second order, which cancel much of the quartic term where stiff bonds swing.", "Resonances, which the three-phonon rates already count, are subtracted from the four-phonon ones, and a rate that then falls below zero is set to zero.", "The direction of the lowest principal value lies 8° from the normal to a and b.", "The mean conductivity may not be converged, since in the relaxation-time approximation it changes by 15% between a coarser mesh of phonons and this one.", "The values along a and c are rough, since in the relaxation-time approximation they change by up to 32% between a coarser mesh of phonons and this one.", "The conductivity would be 10% higher without four-phonon scattering, and 1% higher in the relaxation-time approximation.", "Our own correction for the longest sound waves, which phono3py's mesh samples poorly, gives 17% of the conductivity.", "The grains' walls are taken to scatter every phonon. The conductivity in grains includes 0.31 W/(m K) of tunnelling, which was calculated again with the walls' scattering added to the modes' widths. The values by axis within one grain include tunnelling.", "Tunnelling isn't calculated again for the mean values without four-phonon scattering and with one isotope of each element, but is held at 0.30 W/(m K).", "By the fitted force constants, the lowest optical mode at Γ is 53 cm⁻¹, with 90% of its kinetic energy on Cd; and the lowest mode of the waves that double the cell, at q = (1/2, 0, 0), is 35 cm⁻¹, moving the atoms mostly along b, with 59% of its kinetic energy on Cd, 28% on O and 12% on S. Under 40 cm⁻¹ the fit can be off by tens of cm⁻¹, and can hide a weak instability. A mode can be low because its atoms are heavy, so these shares needn't show which atom is held most loosely.", "A separate calculation of its harmonic spectrum, by frozen waves, found no imaginary mode at its own wavevectors."]}, "run_times": {"this_property": ["Drawing of randomly displaced supercells: 8 s on 4 vCPUs (AMD EPYC).", "r²SCAN single point, 74 runs: from 8 s (108 atoms, 2 k-points) to 45 s (180 atoms, 2×2×2 k-mesh) on 16 vCPUs, summing to 20 min.", "r²SCAN DFPT permittivity and Born charges with their ground state (36 atoms, 3×3×3 k-mesh, further k-points of its own for the field's response): 23 s on 16 vCPUs (AMD EPYC).", "phono3py and our own script, phonon Boltzmann transport with three-phonon scattering and randomly sampled four-phonon processes, after a fit of force constants to given forces (36 atoms, 125 three-phonon q-points): 29 min on 16 vCPUs (AMD EPYC).", "Together these used 13 vCPU-hours."]}}